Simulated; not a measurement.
{"formula": "Sc4Pt3Cu", "space_group": "R-3m", "property": "plasma frequency and Fermi velocity", "method": {"name": "r²SCAN", "program": "The DFT code and BoltzTraP2 26.3.1", "known_error": "In our tests on 28 metals, its plasma frequencies missed the measured ones by 13% in the median and were mostly too high, most of all in the magnets Fe and FeSn, at 1.7 and 2.6 times the measured."}, "notes": ["BoltzTraP2 interpolated the bands from 1030 irreducible k-points. The sums over the Fermi surface are at 300 K, without spin–orbit coupling. The plasma frequency is Drude's, unscreened. All electrons are taken to have one mean free path λ, which isn't calculated. Correlations that make electrons heavier are left out."], "values": {"plasma_frequency_eV": 4.65, "rms_fermi_velocity_1e5_m_per_s": 5.18, "resistivity_times_mean_free_path_1e-16_ohm_m2": 12.6, "lowest_plasma_frequency_eV": 4.64, "highest_plasma_frequency_eV": 4.65, "resistivity_times_mean_free_path_along_best_axis_1e-16_ohm_m2": 12.5, "resistivity_times_mean_free_path_along_worst_axis_1e-16_ohm_m2": 12.7}, "structure": {"cell": {"a": 4.622, "c": 22.712}, "sites": [["Sc", "6c", 0, 0, 0.1253], ["Sc", "6c", 0, 0, 0.3752], ["Pt", "3a", 0, 0, 0], ["Pt", "6c", 0, 0, 0.2483], ["Cu", "3b", 0, 0, 0.5]], "relaxed_in": "r²SCAN", "starting_structure": "a calculated one from the Alexandria database"}, "ground_state": {"method": "r²SCAN", "program": "dft", "energy_above_hull_meV_per_atom": 7, "magnetic_order": "none"}, "notes_on_the_results": {"notes": ["The plasma frequency is 4.65 eV in the ab plane and 4.64 along c, with a root mean square of 4.65. On their own k-mesh, these sums have 0.54 states per eV and atom at the Fermi level.", "The resistivity times λ is 12.5 × 10⁻¹⁶ Ω m² in the ab plane and 12.7 along c, with a harmonic mean of 12.6."]}, "run_times": {"this_property": ["r²SCAN single point with band energies, 2 runs (8 atoms, 392 k-points): 15 s (bands at 58 k-points) and 23 s (bands at 144 k-points) on 4 vCPUs (AMD EPYC).", "r²SCAN single point with band energies, 5 runs (8 atoms, 392 k-points): from 11 s (bands at 320 k-points) to 21 s (bands at 1,030 k-points) on 16 vCPUs (AMD EPYC), summing to 76 s.", "BoltzTraP2, band interpolation and Boltzmann transport, 4 runs (8 atoms): from 6 s (5 bands, 58 irreducible k-points) to 14 s (6 bands, 1,030 irreducible k-points) on 4 vCPUs (AMD EPYC), summing to 38 s.", "Together these used 25 vCPU-minutes."]}}